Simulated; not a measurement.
{"step": "C2H5* → CH3CH* + H*", "face": "C54-TiSi₂(131)", "about": "Part of a network of reactions for the thermal atomic layer deposition of TiSi2 on itself. The slab was cut from the crystal at rev-vdW-DF2's lattice (a = 4.805, b = 8.267, c = 8.541 Å), and is 7.5 Å thick, with its lowest 50% of atoms held and Si and Ti outermost. In rev-vdW-DF2 its surface energy is 10% above that of the lowest face that was tried, (111), at chemical potentials midway between those of the film's equilibria with its two neighbouring solids. In rev-vdW-DF2's tests of this slab with Cl, CO and an adatom, a finer k-mesh than the energies' moved an energy of adsorption by up to 0.01 eV (0.8%), a wider cell (where the site was the same) by 0.008 eV (0.5%), and more held layers by 0.01 eV (0.7%), where the percentages are of those energies' mean size. By rev-vdW-DF2's static energies this ending would take up more Si even at the film's Si-poor limit, so a lone fragment here binds to a face that would probably be partly covered. The film is taken to be this form of the crystal, though it may grow in another, or be amorphous.", "method": "Plane-wave PAW DFT in our DFT code. rev-vdW-DF2 made the structures and vibrations, from starts that learned potentials proposed, and r²SCAN+rVV10, optB88-vdW and RPBE are single points on those structures. optB88-vdW is close kin to rev-vdW-DF2, so their agreement shows little, and RPBE has no dispersion, so it binds large fragments too weakly. A star marks what is adsorbed. Each fragment is alone in its cell on a clean face, where a film that grows is crowded and rough. Energies are electronic, with no zero-point energy unless they say so. The slab is Ti24Si48, with its lowest 36 atoms held, in a cell of 1.11 nm² by 25 Å, with a dipole correction. Its k-mesh is 2×2 shifted for structures and 3×3 shifted for energies, which are extrapolated from a Gaussian smearing of 0.2 eV. Each energy had a search for lower electronic states. rev-vdW-DF2's also tested for a magnet, and the other methods have spin only where it found one. Wavenumbers are with the slab held still, so by the reduced mass the stretch of a bond to one of its atoms is too low, by up to about half where that atom is much the lighter. Reactants and products are each at their lowest found, and apart, from runs that aren't among those timed here. Atoms count as bonded within 1.22 times the sum of their covalent radii plus 0.1 Å, and hollows of different stacking aren't told apart.", "search": "The learned potential PET-MAD began 18 scans and 40 guesses with the bonds half made, and refined the lowest, which it also tried at 24 other places. Another learned potential climbed from 32 copies of the lowest tops. DFT tried 3 of the lowest paths, and a lower one may exist. Moves between sites and conformers are taken to be faster than the step. One calculator jumped between all these structures, which is the likely cause of any warning on its trajectory's energy.", "known_errors": ["Against 15 barriers of small molecules on Ru, Rh, Ir and NiAl, derived from measurements (three are those of functionals that match molecular beams, one of them RPBE), the mean absolute error was 0.41 eV (46% of the mean size) in rev-vdW-DF2, 0.50 (55%) in r²SCAN+rVV10, 0.35 (39%) in optB88-vdW and 0.16 (18%) in RPBE. On average rev-vdW-DF2 put the 7 from the gas 0.56 eV (77%) too low, the 5 splittings on the surface 0.29 eV (31%) too low and the 3 recombinations 0.28 eV (22%) too high. In rev-vdW-DF2, 29 differences between them of over 0.2 eV (0.87 on average) were 58% off, and 86% had the right sign. So rev-vdW-DF2 missed our pass mark (0.2 eV and 25%, with differences under 50% off and 85% right in sign). RPBE met it. Trends between faces are barely tested. No measured case had a halogen, a precursor or a large ligand, or was on Mo or a silicide.", "A random 162 steps were searched again on PET-MAD alone, about three times as hard and from another seed. In rev-vdW-DF2 its top was over 0.1 eV lower (about 14% of a typical barrier) in 24, and that much higher in 11. Only 10 of the lower ones were converged saddles that lead to the products, and those were at most 0.5 eV lower.", "As a test of the program alone, VASP made r²SCAN+rVV10 single points on the same structures for 1099 steps of smaller fragments without spin. Its barriers differed from our DFT code's by a mean 0.004 eV (0.6% of their mean size), and by at most 0.03."], "outcome": "The top is a saddle that was converged on DFT's forces, with a negative curvature along its mode. DFT relaxations from its two sides gave the structures before and after it. Those could stop at 0.05 eV/Å, so either may be a shelf and no true minimum.", "top_above_the_reactants_eV": {"rev-vdW-DF2": 0.7, "r²SCAN+rVV10": 0.77, "optB88-vdW": 0.73, "RPBE": 0.88, "range": "0.18 eV, 23% of their mean size (0.07 eV without RPBE)"}, "reaction_energy_eV": {"rev-vdW-DF2": -0.1, "r²SCAN+rVV10": -0.05, "optB88-vdW": -0.04, "RPBE": 0.14, "range": "0.24 eV, of values near zero (0.06 eV without RPBE)", "signs": "differ, but only by RPBE's"}, "rates": {"about": "By transition-state theory, at kT/h over the highest in free energy of the top and the two sides, with no tunnelling, diffusion or count of equivalent paths. Where two fragments meet, a constant is per site, and is to be multiplied by both coverages. The adsorbate's atoms vibrate harmonically on a rigid slab, with imaginary modes and those under 50 cm⁻¹ raised to that, which understates the entropy of what is loosely bound.", "°C": [200, 300, 400], "forward": {"rev-vdW-DF2_zero_point_change_to_the_top_eV": -0.15, "rev-vdW-DF2_prefactor_over_the_top_at_300_°C_per_s": "3.5e+12", "log10_rate_constant_per_s": {"rev-vdW-DF2": [6.7, 7.8, 8.5], "r²SCAN+rVV10": [6.0, 7.1, 8.0], "optB88-vdW": [6.4, 7.5, 8.3], "RPBE": [4.8, 6.2, 7.2], "range": [1.9, 1.6, 1.3], "range_without_RPBE": [0.7, 0.7, 0.5]}}, "backward": {"rev-vdW-DF2_zero_point_change_to_the_top_eV": 0.01, "rev-vdW-DF2_prefactor_over_the_top_at_300_°C_per_s": "6.0e+12", "log10_rate_constant_per_s": {"rev-vdW-DF2": [4.2, 5.7, 6.8], "r²SCAN+rVV10": [3.9, 5.5, 6.6], "optB88-vdW": [4.4, 5.9, 6.9], "RPBE": [4.7, 6.2, 7.2], "range": [0.8, 0.7, 0.6], "range_without_RPBE": [0.5, 0.4, 0.3]}}}, "in_rev-vdW-DF2": {"apart": {"C2H5*": "C to 1 Si; C to 1 Ti", "CH3CH*": "C to 1 Si and 2 Ti; H to 1 Ti (×2); C to 1 Ti", "H*": "H to 2 Ti"}, "along_the_path": {"before": {"eV_against_the_top_on_the_structures_mesh": -0.59, "parting_C1–H3_Å": 1.13, "bonded": "C to 1 Si and 1 Ti; H to 1 Ti"}, "top": {"eV_against_the_top_on_the_structures_mesh": 0.0, "parting_C1–H3_Å": 1.92, "bonded": "C to 1 Si and 1 Ti; H to 1 Si and 1 Ti; C to 1 Ti; H to 1 Ti"}, "after": {"eV_against_the_top_on_the_structures_mesh": -0.57, "parting_C1–H3_Å": 2.74, "bonded": "C to 1 Si and 1 Ti; H to 2 Ti; C to 1 Ti; H to 1 Ti"}}, "at_the_top": {"bonds_to_the_slab_Å": {"C1–Si(s)": [1.86], "C1–Ti(s)": [2.26], "H3–Si(s)": [1.64], "H3–Ti(s)": [1.82], "C4–Ti(s)": [2.53], "H7–Ti(s)": [2.04]}, "own_bonds_Å": {"C1–H2": 1.09, "C1–C4": 1.5, "C4–H5": 1.1, "C4–H6": 1.1, "C4–H7": 1.16}, "bader_charge_e": -1.45, "bader_charges_e": {"C1": -0.92, "H2": 0.03, "H3": -0.53, "C4": -0.04, "H5": 0.04, "H6": 0.03, "H7": -0.07}, "work_function_eV": {"clean": 4.38, "with_it": 4.12}, "d_band_centre_of_the_bonded_atoms_when_clean_eV": 0.95, "largest_move_of_a_slab_atom_Å": 0.2, "wavenumbers_cm-1": "287i 136 197 285 312 363 545 773 951 1011 1038 1180 1267 1308 1326 1391 1512 2351 2932 3003 3032", "structure_Å": "C1 0.00 0.00 1.53; H2 -0.53 -0.78 2.09; H3 0.53 -1.65 0.70; C4 1.14 0.65 2.25; H5 1.04 1.74 2.37; H6 1.34 0.18 3.22; H7 2.16 0.59 1.70; Si(s) -0.93 0.81 0.13; Ti(s) 1.61 -0.37 -0.02; Si(s) 0.12 -2.45 -0.67"}}, "run_times": ["a search for a fragment's poses with the learned potential PET-MAD (79 atoms): 178 s on 16 vCPUs (Intel Xeon).", "a search for a step's saddles with the learned potential PET-MAD (79 atoms): 1,101 s on 16 vCPUs (Intel Xeon).", "rev-vdW-DF2 search for a saddle and its ends in our DFT code, with the learned potential PET-MAD choosing the steps (79 atoms): 883 s on 16 vCPUs (AMD EPYC).", "rev-vdW-DF2 relaxation of a slab in our DFT code (72 atoms): 31 s on 16 vCPUs (AMD EPYC).", "rev-vdW-DF2 single point on a slab in our DFT code, with a search for lower electronic states, 3 runs (72 to 79 atoms): 14 to 344 s each on 16 vCPUs (AMD EPYC).", "r²SCAN+rVV10 single point on a slab in our DFT code, with a search for lower electronic states, 2 runs (72 to 79 atoms): 99 to 104 s each on 16 vCPUs (AMD EPYC).", "optB88-vdW single point on a slab in our DFT code, with a search for lower electronic states, 2 runs (72 to 79 atoms): 31 to 163 s each on 16 vCPUs (AMD EPYC, Intel Xeon).", "RPBE single point on a slab in our DFT code, with a search for lower electronic states, 2 runs (72 to 79 atoms): 40 to 58 s each on 16 vCPUs (Intel Xeon).", "searches for saddles and their ends with a learned potential, and not DFT (79 atoms): 15 s on one shared H100.", "rev-vdW-DF2 force constants of an adsorbate by finite differences in our DFT code, 2 runs (79 atoms): 235 to 438 s each on 16 vCPUs (AMD EPYC, Intel Xeon)."]}